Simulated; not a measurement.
{"formula": "CeAcB12", "space_group": "P4/mmm", "property": "electric field gradients and quadrupole couplings", "method": {"name": "r²SCAN", "program": "dft", "known_error": "In our tests on 74 crystals, none a known magnet or with a U, 83 quadrupole couplings lay typically 10% from the measured ones, but small ones can be far off, and in four salts with nearly degenerate d orbitals Fe's Mössbauer splittings were mostly 1.6 to 3 times too large."}, "notes": ["The gradients are for atoms at rest. Vzz is the tensor's principal value of largest size. A coupling is the size of eQVzz/h, for the isotope's tabulated quadrupole moment Q (Stone, IAEA, INDC(NDS)-0833, 2021). A site's number counts its element's sites in the structure's order.", "Spin–orbit coupling is left out, which can move the gradients at and beside Ce. In our tests it moved some heavy elements' by next to nothing, and Bi's in Bi₂Se₃ by over half.", "The gradients are those of the magnetic state, whose order, uneven filling of the orbitals or slight distortion can give a site a gradient or an asymmetry that the structure's symmetry forbids. Where it makes a site's atoms differ, the largest is given. An NQR line leaves out the hyperfine field of that order, which would split it.", "The remaining notes are on the crystal's structure and ground state.", "r²SCAN leaves the 4f electron of trivalent Ce at the Fermi level, which can make an insulator a metal. A partly filled 4f shell has several states in r²SCAN, and a calculation can end in one that is up to 0.1 eV per atom above the lowest.", "r²SCAN can give a metal moments that are too large, or that the real one lacks, and can choose the wrong order."], "caution": "Some of these results are doubtful; see the notes after them.", "values": {"sites": {"Ce": {"Vzz_1e21_V_per_m2": null}, "Ac": {"Vzz_1e21_V_per_m2": null}, "B1": {"Vzz_1e21_V_per_m2": -1.1, "asymmetry": 0.01, "Vzz_axis": "along c (towards a neighbouring B)", "isotope": "11B", "quadrupole_coupling_size_MHz": 1.08, "highest_NQR_line_MHz": 0.541}, "B2": {"Vzz_1e21_V_per_m2": -0.83, "asymmetry": 0.03, "Vzz_axis": "along c (towards a neighbouring B)", "isotope": "11B", "quadrupole_coupling_size_MHz": 0.81, "highest_NQR_line_MHz": 0.405}, "B3": {"Vzz_1e21_V_per_m2": -0.97, "asymmetry": 0.0, "Vzz_axis": "at right angles to c (towards a neighbouring B)", "isotope": "11B", "quadrupole_coupling_size_MHz": 0.949, "highest_NQR_line_MHz": 0.475}}}, "structure": {"cell": {"a": 4.17, "c": 8.341}, "sites": [["Ce", "1a", 0, 0, 0], ["Ac", "1b", 0, 0, 0.5], ["B", "2h", 0.5, 0.5, 0.0989], ["B", "2h", 0.5, 0.5, 0.3986], ["B", "8t", 0.2003, 0.5, 0.2476]], "relaxed_in": "r²SCAN", "starting_structure": "a calculated one from the Alexandria database"}, "ground_state": {"method": "r²SCAN", "program": "dft", "energy_above_hull_meV_per_atom": 0, "magnetic_order": "antiferromagnetic", "kind_of_order_is_decided_in_this_method": false}, "notes_on_the_results": {"notes": ["In 10²¹ V/m², Vzz comes out as −0.12 (asymmetry 0.40) at Ce. That isn't given as a value, since the f shell may be partly filled, and this calculation can't be relied on for which of its orbitals are filled.", "In 10²¹ V/m², Vzz comes out as +0.39 (asymmetry 0.66) at Ac. That isn't given as a value, since it changes much with the k-points.", "By Löwdin's projections, B1's p orbital along the axis of Vzz holds 0.92 electrons, and the two across it 0.78 each on average; B2's p orbital along the axis of Vzz holds 0.88 electrons, and the two across it 0.78 each on average; B3's p orbital along the axis of Vzz holds 0.90 electrons, and the two across it 0.78 each on average. These counts move charge from anions to cations, so they compare only between sites with like neighbours, and to about 0.03 electron. In our tests an imbalance of under 0.2 electron followed the gradient poorly.", "The remaining notes are on the crystal's structure and ground state.", "The magnetic order is undecided, since the states that were compared may fill their orbitals differently."]}, "run_times": {"this_property": ["r²SCAN single point with electric field gradients, 2 runs (28 atoms, spin-polarised): 48 s (350 k-points) and 61 s (192 k-points) on 16 vCPUs (Intel Xeon).", "r²SCAN single point (28 atoms, 300 k-points, spin-polarised): 87 s on 16 vCPUs (Intel Xeon).", "Together these used 52 vCPU-minutes."]}}